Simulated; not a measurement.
{"formula": "PuP2H8Cl6", "space_group": "Fm-3m", "property": "Bader charges", "method": {"name": "r²SCAN+rVV10, with Bader's analysis of the density", "program": "our DFT code", "known_error": "In our tests on over 100 crystals, our DFT code's and VASP's mean charges of an element differed by 0.01 e in the median, and by about 0.3 e at most, in perchlorates, where our DFT code's match a calculation with all the electrons."}, "notes": ["A Bader charge is not an oxidation state: in a salt it's usually smaller, and in an alloy it also counts how the atoms share the space.", "Our own script averages the atoms' charges, and gives any maximum of the density on a bond between two like atoms of a non-metal or metalloid to those atoms.", "The values leave out spin–orbit coupling.", "The remaining notes are on the crystal's structure and ground state.", "A partly filled 5f shell has several states in r²SCAN, and a calculation can end in one that is up to 0.1 eV per atom above the lowest, with another gap and another ranking of the magnetic orders.", "r²SCAN puts the filled 5f levels of plutonium too high and the empty ones too low, so the real gap may be much wider than r²SCAN's.", "With spin–orbit coupling a gap in r²SCAN+rVV10 is usually too narrow, so it needn't be nearer the real one than the gap without.", "r²SCAN+rVV10 can choose the wrong magnetic order, or give one to a crystal that really has none."], "caution": "The crystal's structure or ground state is in some doubt; see the notes after the results.", "values": {"mean_charges_e": {"Pu": 2.18, "P": 2.62, "H": -0.45, "Cl": -0.64}, "mean_basin_volumes_Å3": {"Pu": 17.7, "P": 9.9, "H": 8.5, "Cl": 32.4}}, "structure": {"cell": {"a": 10.65}, "sites": [["Pu", "4a", 0, 0, 0], ["P", "8c", 0.25, 0.25, 0.25], ["H", "32f", 0.3258, 0.3258, 0.3258], ["Cl", "24e", 0.2433, 0, 0]], "relaxed_in": "r²SCAN+rVV10", "starting_structure": "a calculated one, made by putting other elements into a structure from the Materials Project or the Crystallography Open Database and relaxing it with the learned potential PET-OMat"}, "ground_state": {"method": "r²SCAN+rVV10", "program": "our DFT code", "energy_above_hull_meV_per_atom": 24, "magnetic_order": "antiferromagnetic"}, "notes_on_the_results": {"notes": ["The remaining notes are on the crystal's structure and ground state.", "The ground state's moments on plutonium are the spins alone, without the orbital moments that spin–orbit coupling brings. The real moments on plutonium, and their order, may be quite different, or they may vanish.", "The spins lie 7.5 Å or more apart and hardly couple, so they would be paramagnetic at all but the lowest temperatures."]}, "run_times": {"this_property": ["Our DFT code, r²SCAN+rVV10 single point with Bader charges (34 atoms, 64 k-points, spin-polarised): 39 s on 16 vCPUs (Intel Xeon)."]}}